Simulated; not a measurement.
{"formula": "ScInTe3", "space_group": "Cmc2_1", "property": "point defect", "of": {"defect": "In on Sc's site"}, "method": {"name": "HSE06 supercell at one k-point, with the atoms held where r²SCAN+rVV10 left them after a search in PBEsol, and corrected for its size", "program": "VASP 6.6.1, with our DFT code for the band gap and the permittivities, and pydefect 0.10.1 for the correction", "known_error": "This sort of defect wasn't checked systematically, but donors' levels deeper than 0.1 eV were 0.3 eV from measured ones on average, and anion vacancies' 0.5 eV."}, "notes": ["Charges from +2 to −2 were calculated, in a supercell of 50 atoms whose images lie 11.1 Å apart. There, at one mean-value k-point, away from Γ, VASP relaxed 16 defect structures with PBEsol, and then, with r²SCAN+rVV10, the best at each charge that the defect held. A relaxation stops, often at its first step in the second functional, once it is predicted to gain under 4 meV more in the first or 8 meV in the second, and that gain is counted. One that runs out of steps may have up to 50 meV left. The size correction (after Kumagai and Oba) uses a static permittivity of 9.3 to 18.2 by axis.", "An electron that might trap itself beside it wasn't sought. Only the nearest neighbours are listed, so longer bonds may be left out.", "The remaining notes are on the crystal's structure and ground state.", "Without spin–orbit coupling, a narrow gap in r²SCAN+rVV10 of a compound of Sb, Te, Hg or Tl can be too wide as well as too narrow.", "With spin–orbit coupling a gap in r²SCAN+rVV10 is usually too narrow, so it needn't be nearer the real one than the gap without."], "structure": {"cell": {"a": 4.281, "b": 21.829, "c": 7.065}, "sites": [["Sc", "4a", 0, 0.1675, 0], ["In", "4a", 0, 0.3809, 0.0804], ["Te", "4a", 0, 0.0582, 0.7542], ["Te", "4a", 0, 0.2683, 0.2816], ["Te", "4a", 0, 0.3964, 0.695]], "relaxed_in": "r²SCAN+rVV10", "starting_structure": "a calculated one from the Alexandria database"}, "values": {"host_band_gap_eV": 1.16, "stable_charges": [0], "transition_levels": []}, "ground_state": {"method": "r²SCAN+rVV10", "program": "our DFT code", "energy_above_hull_meV_per_atom": 18, "magnetic_order": "none"}, "notes_on_the_results": {"notes": ["VASP then ran HSE06 on three of the defect's structures and on the perfect cell, with the atoms held. Those are the states that were stable in r²SCAN or might become so, and the hybrid hasn't tested any other charge. The valence-band top is the perfect cell's highest level, moved by r²SCAN's step from its k-point to the true top, and the gap of 1.2 eV is HSE06's by our DFT code. These values leave out spin–orbit coupling, which narrows the ground state's gap by 0.27 eV.", "The defect is neutral at every Fermi level, with no level found in the gap. No positive state was found to be stable in the gap. No negative state was found to be stable in the gap (though the crossing (0/−1) lies only 0.01 eV inside the conduction band).", "Counting from the valence-band top, the study from r²SCAN+rVV10's energies, in the same gap, has (0/−1) at 1.03 eV.", "At a charge of 0, it has 6 Te at 2.90 to 3.10 Å, where Sc had 6 Te at 2.90 to 2.99 Å."]}, "run_times": {"this_property": ["Our DFT code, r²SCAN single point, 2 runs (10 atoms): 9 s (36 k-points) and 17 s (120 k-points) on 4 vCPUs (AMD EPYC 9R45).", "Our DFT code, r²SCAN single point with band energies (10 atoms, 60 k-points, bands at 103 k-points): 14 s on 16 vCPUs (AMD EPYC).", "Our DFT code, r²SCAN single point with band energies, 2 runs (10 atoms): 17 s (60 k-points, bands at 16 k-points) and 19 s (80 k-points, bands at 4 k-points) on 4 vCPUs.", "Our DFT code, HSE06 single point (10 atoms, 80 k-points): 1.8 min on 32 vCPUs (AMD EPYC).", "Our DFT code, r²SCAN DFPT Γ-point phonons, permittivity and Born charges with their ground state (10 atoms, 60 k-points, 240-point k-mesh for the density and further k-points of its own for the field's response): 16 min on 4 vCPUs (Intel Xeon Platinum 8488C).", "pydefect, finite-size charge corrections, 17 runs: 2 to 3 s each on 4 vCPUs, summing to 36 s.", "Its runs, timed or not, include those on the perfect crystal, and the semilocal search for the defect's structures."]}}